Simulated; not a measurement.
{"formula": "TaRuRhGe", "space_group": "I-4m2", "property": "plasma frequency and Fermi velocity", "method": {"name": "r²SCAN", "program": "The DFT code and BoltzTraP2 26.3.1", "known_error": "In our tests on 28 metals, its plasma frequencies missed the measured ones by 13% in the median and were mostly too high, most of all in the magnets Fe and FeSn, at 1.7 and 2.6 times the measured."}, "notes": ["BoltzTraP2 interpolated the bands from 851 irreducible k-points. The sums over the Fermi surface are at 300 K, without spin–orbit coupling. The plasma frequency is Drude's, unscreened. All electrons are taken to have one mean free path λ, which isn't calculated. Correlations that make electrons heavier are left out."], "structure": {"cell": {"a": 4.01, "c": 7.31}, "sites": [["Ta", "2a", 0, 0, 0], ["Ru", "2c", 0, 0.5, 0.25], ["Rh", "2d", 0, 0.5, 0.75], ["Ge", "2b", 0, 0, 0.5]], "relaxed_in": "r²SCAN", "starting_structure": "a calculated one from the Alexandria database"}, "values": {"plasma_frequency_eV": 2.66, "rms_fermi_velocity_1e5_m_per_s": 4.35, "resistivity_times_mean_free_path_1e-16_ohm_m2": 35.4, "lowest_plasma_frequency_eV": 1.94, "highest_plasma_frequency_eV": 3.69, "resistivity_times_mean_free_path_along_best_axis_1e-16_ohm_m2": 19.5, "resistivity_times_mean_free_path_along_worst_axis_1e-16_ohm_m2": 59.8}, "ground_state": {"method": "r²SCAN", "program": "dft", "energy_above_hull_meV_per_atom": 50, "magnetic_order": "none"}, "notes_on_the_results": {"notes": ["The plasma frequency is 1.94 eV in the ab plane and 3.69 along c, with a root mean square of 2.66. On their own k-mesh, these sums have 0.21 states per eV and atom at the Fermi level.", "The resistivity times λ is 59.8 × 10⁻¹⁶ Ω m² in the ab plane and 19.5 along c, with a harmonic mean of 35.4."]}, "run_times": {"this_property": ["r²SCAN single point with band energies, 5 runs (4 atoms, 800 k-points): from 14 s (bands at 301 k-points) to 27 s (bands at 851 k-points) on 4 vCPUs, summing to 1.7 min.", "BoltzTraP2, band interpolation and Boltzmann transport, 3 runs (4 atoms, 5 bands): from 8 s (163 irreducible k-points) to 16 s (851 irreducible k-points) on 4 vCPUs (AMD EPYC), summing to 33 s.", "Together these used 8.9 vCPU-minutes."]}}